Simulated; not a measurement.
{"formula": "CdIn4P4Se", "space_group": "R3m", "property": "self-trapping of a carrier as a small polaron", "of": {"carrier": "hole"}, "method": {"name": "r²SCAN+rVV10 supercell at one k-point, searched from several distortions in PBEsol, with the carrier's self-interaction avoided by taking its energy from an orbital of the distorted, neutral cell and its forces from a run with a twentieth of it", "program": "VASP 6.6.1, with our DFT code for the permittivities", "known_error": "In 34 cases in oxides and halides, of which only three were free holes, it agreed with measurement on whether a carrier traps itself."}, "notes": ["Only a few of the crystal's bonds and sites were distorted, so a trap elsewhere isn't ruled out."], "caution": "The crystal's structure or ground state is in some doubt; see the notes after the results.", "values": {"trapping_energy_eV": 0.0}, "structure": {"cell": {"a": 4.178, "c": 51.618}, "sites": [["Cd", "3a", 0, 0, 0], ["In", "3a", 0, 0, 0.1957], ["In", "3a", 0, 0, 0.3977], ["In", "3a", 0, 0, 0.5945], ["In", "3a", 0, 0, 0.7967], ["P", "3a", 0, 0, 0.0484], ["P", "3a", 0, 0, 0.2455], ["P", "3a", 0, 0, 0.4475], ["P", "3a", 0, 0, 0.8464], ["Se", "3a", 0, 0, 0.645]], "relaxed_in": "r²SCAN+rVV10", "starting_structure": "a calculated one, made by putting other elements into a structure from the Materials Project or the Crystallography Open Database and relaxing it with the learned potential PET-OMat"}, "ground_state": {"method": "r²SCAN+rVV10", "program": "our DFT code", "energy_above_hull_meV_per_atom": 11, "magnetic_order": "none"}, "notes_on_the_results": {"notes": ["The supercell has 70 atoms, and its images lie 11.1 Å apart. In that cell, at one mean-value k-point, away from Γ, VASP relaxed five starting distortions with PBEsol, in which none bound the hole, and then the likeliest of them with r²SCAN+rVV10. In r²SCAN+rVV10, at that k-point, the undistorted cell's highest filled orbital is 63% on P, 26% on In and 8% on Se, counting only what lies within spheres about the atoms.", "No self-trapped hole was found. From the likeliest starting structure it spread too far to count as localised in both functionals, even when the forces that it exerts on the atoms were artificially increased. So the trapping energy is given as 0. A large polaron, wider than the cell, isn't ruled out.", "A starting distortion around a single atom was calculated for P, In and Se, and for no other element. A lower state may have been missed, since the starting structures covered two of the four sites of P and one of the four sites of In.", "The remaining notes are on the crystal's structure and ground state.", "At its size, the gap in r²SCAN+rVV10 is typically 20 to 40% too narrow, by our tests, and can be under half the real one."]}, "run_times": {"this_property": ["Our DFT code, r²SCAN single point, 2 runs (10 atoms): 10 s (49 k-points) and 15 s (196 k-points) on 4 vCPUs.", "Our DFT code, r²SCAN single point with band energies, 2 runs (10 atoms, 121 k-points): 14 s (bands at 3 k-points) and 24 s (bands at 72 k-points) on 4 vCPUs (AMD EPYC).", "Our DFT code, r²SCAN DFPT Γ-point phonons, permittivity and Born charges with their ground state (10 atoms, 121 k-points, 484-point k-mesh for the density and further k-points of its own for the field's response): 2.1 min on 16 vCPUs (AMD EPYC).", "pydefect, finite-size charge corrections: 5 s on 4 vCPUs (AMD EPYC)."]}}